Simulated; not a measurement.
{"formula": "Sc2CoRu", "space_group": "Fm-3m", "property": "relaxed structure and formation energy", "method": {"name": "r²SCAN", "program": "dft", "known_error": "On magnetic metals in our tests, it missed measured formation enthalpies by 0.08 eV per atom and volumes by 2% on average. Its competing phases and elements may have used any of our builds. Put on one zero, their energies agreed within 0.13 meV per atom in nine of ten, but about one magnetic run in fifty ended in another state."}, "notes": ["A learned potential took the relaxation's first steps, and DFT finished it. No distortion of lower symmetry was looked for, except any that an order of spins or orbitals brings, so the crystal may be unstable against one.", "The hull is built from a list of measured and predicted phases of these elements, in the same method. Most of those were relaxed by a learned potential and then loosely by DFT, which in a few left the potential's cell as it was.", "In our tests the cohesive energies of 22 transition metals missed by 0.4 eV per atom on average, and a compound carries its elements' errors in proportion.", "The states at the Fermi level are averaged over about 0.1 eV.", "The formation energy is relative to hcp Sc (ferromagnetic in r²SCAN, unlike the real metal; the moments lower that metal by about 40 meV per Sc atom), ferromagnetic fcc Co (lower in r²SCAN than its usual form) and hcp Ru.", "Our list of phases has no other structure of this formula, so none was compared.", "The relaxed crystal is itself among the listed phases, one from the Materials Project.", "r²SCAN puts the magnetic metals Cr, Fe and Co too low in energy beside many of their compounds, so one that has been made can seem unstable, most of all where that element is among its competing phases. In our tests, the formation energies of CoSb, Co₂P, Zr₂Co, HfCo₂, FeGe, FeSi and Cr₃Si lay about 0.1 to 0.2 eV per atom above measured ones, but those of Pt's alloys with Cr or Fe (CrPt₃, FePt, FePt₃ and Fe₃Pt) lay about as far below.", "r²SCAN can give a metal moments that are too large, or that the real one lacks, and can choose the wrong order."], "values": {"formation_energy_eV_per_atom": -0.431, "energy_above_hull_meV_per_atom": 24, "cohesive_energy_eV_per_atom": 5.2, "band_gap_eV": 0.0, "states_at_fermi_level_per_eV_per_atom": 0.7, "unenhanced_sommerfeld_coefficient_mJ_per_K2_per_mol_of_atoms": 1.65, "density_g_per_cm3": 6.49, "volume_Å3_per_atom": 15.99, "magnetic_order": "antiferromagnetic", "kind_of_order_is_decided_in_this_method": true, "net_moment_μB_per_formula_unit": 0.0, "dimensions_of_bonding": 3, "is_polar": false, "nearest_neighbours_Å": {"Sc–Co": 2.75, "Sc–Ru": 2.75}, "neighbours": {"Sc": "4 Co at 2.75 Å, 4 Ru at 2.75 Å and 6 Sc at 3.17 Å", "Co": "8 Sc at 2.75 Å and 6 Ru at 3.17 Å", "Ru": "8 Sc at 2.75 Å and 6 Co at 3.17 Å"}, "lowest_mixture_of_other_formulas": [{"formula": "Sc3Ru2", "space_group": "I4/mmm", "share_of_atoms": 0.625, "formation_energy_eV_per_atom": -0.564, "structure_is_by_analogy": true}, {"formula": "ScCo2", "space_group": "Fd-3m", "share_of_atoms": 0.375, "formation_energy_eV_per_atom": -0.275, "structure_is_from": "the Materials Project"}], "energy_above_that_mixture_meV_per_atom": 24}, "structure": {"cell": {"a": 6.348}, "sites": [["Sc", "8c", 0.25, 0.25, 0.25], ["Co", "4a", 0, 0, 0], ["Ru", "4b", 0.5, 0.5, 0.5]], "relaxed_in": "r²SCAN", "before_relaxation": {"source": "a calculated one from the Open Quantum Materials Database", "space_group": "Fm-3m", "cell": {"a": 6.329}, "sites": [["Sc", "8c", 0.25, 0.25, 0.25], ["Co", "4a", 0, 0, 0], ["Ru", "4b", 0.5, 0.5, 0.5]]}}, "run_times": {"relaxation_and_ground_state": ["The learned potential PET-OMat, first guess at the structure, which DFT may not use (4 atoms): 6 s on 4 vCPUs (AMD EPYC).", "r²SCAN single point, 8 runs: from 5 s (4 atoms, 8×8×8 k-mesh, light settings) to 40 s (16 atoms, 128 k-points, spin-polarised, light settings) on 4 vCPUs, summing to 1.8 min.", "r²SCAN single point (8 atoms, 864 k-points, spin-polarised): 13 s on 16 vCPUs (AMD EPYC).", "r²SCAN relaxation (4 atoms, 9×9×9 k-mesh, spin-polarised, 4 steps): 13 s on 4 vCPUs (AMD EPYC).", "r²SCAN relaxation, 2 runs (spin-polarised, 5 steps): 8 s (4 atoms, 15×15×15 k-mesh) and 11 s (8 atoms, 338 k-points) on 16 vCPUs (AMD EPYC).", "r²SCAN relaxation, 2 runs (4 atoms, 9×9×9 k-mesh, spin-polarised): 14 s (5 steps) and 14 s (6 steps) on 4 vCPUs (AMD EPYC).", "r²SCAN relaxation (4 atoms, 15×15×15 k-mesh, spin-polarised, 4 steps): 14 s on 16 vCPUs (AMD EPYC).", "r²SCAN single point with band energies (8 atoms, 864 k-points, bands at 180 k-points, spin-polarised): 26 s on 16 vCPUs (AMD EPYC).", "Together these used 30 vCPU-minutes."]}}